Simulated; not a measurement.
{"formula": "CsF", "space_group": "Fm-3m", "property": "surface energy and band edges", "of": {"face": "(1 0 0)", "termination": "CsF, with CsF at 3.01 Å beneath it as cut"}, "method": {"name": "r²SCAN on a slab, with HSE06 for the band edges that are marked so", "program": "dft", "known_error": "In our tests on ten faces, ionisation energies were on average 0.4 eV off in HSE06 and 0.8 in r²SCAN, and up to 1.1 and 1.7 too low (MgO), and seven faces' affinities 0.3 and 0.4 eV off on average, and up to 0.9 and 1.2; the surface energy is untested."}, "notes": ["The band edges are the crystal's own, and leave out the face's states in the gap.", "The cut breaks 11.1 Cs–F (3.01 Å) bonds per nm², for the two new faces together.", "The slab is bare and stoichiometric. A learned potential (PET-OMat) chose its cut and starting positions, from which r²SCAN relaxed it, with its middle held. A reconstruction may have been missed.", "The remaining notes are on the crystal's structure and ground state.", "The gap of a halide in r²SCAN is typically 25 to 35% too narrow, by our tests."], "caution": "Some of these results are doubtful; see the notes after them.", "structure": {"cell": {"a": 6.012}, "sites": [["Cs", "4a", 0, 0, 0], ["F", "4b", 0.5, 0.5, 0.5]], "relaxed_in": "r²SCAN", "starting_structure": "a measured one from the Crystallography Open Database", "slab": {"atoms": 14, "thickness_A": 21.0, "surface_cell": {"a": 4.25, "b": 4.25, "gamma": 90.0}}}, "values": {"surface_energy_J_per_m2": 0.15, "ionisation_energy_eV": 5.88, "electron_affinity_eV": -0.26, "ionisation_energy_hse06_eV": 6.86, "electron_affinity_hse06_eV": -0.4, "filled_surface_states_above_valence_top_eV": 0.2, "tensile_surface_stress_averaged_over_directions_N_per_m": 0.4, "outer_atoms_move_out_from_slab_middle_A": {"F": -0.08, "Cs": 0.0}}, "ground_state": {"method": "r²SCAN", "program": "dft", "energy_above_hull_meV_per_atom": 0, "magnetic_order": "none"}, "notes_on_the_results": {"notes": ["The gap is wider than any in our tests, so the band edges may be off by more than in those."]}, "run_times": {"this_property": ["The learned potential PET-OMat, first guess at the structure, which DFT may not use (2 atoms): 9 s on 4 vCPUs (AMD EPYC).", "The learned potential PET-OMat, screening and relaxations of candidate slabs, 3 runs (at most 128 atoms): from 29 s (1 face) to 92 s (8 faces) on 16 vCPUs (AMD EPYC), summing to 2.6 min.", "r²SCAN relaxation in a fixed cell, 3 runs (cell with vacuum): from 11 s (14 atoms, 16 k-points, 2 steps) to 16 s (14 atoms, 12 k-points, 3 steps) on 4 vCPUs (AMD EPYC), summing to 39 s.", "r²SCAN relaxation in a fixed cell, 7 runs (cell with vacuum): from 12 s (20 atoms, 12 k-points, 4 steps) to 46 s (64 atoms, 6 k-points, 4 steps) on 16 vCPUs (AMD EPYC), summing to 2.5 min.", "r²SCAN single point, 14 runs: from 5 s (2 atoms, 200 k-points) to 30 s (48 atoms, 2 k-points, cell with vacuum) on 4 vCPUs (AMD EPYC), summing to 3.0 min.", "r²SCAN single point, 6 runs (cell with vacuum): from 12 s (24 atoms, 16 k-points) to 37 s (64 atoms, 8 k-points) on 16 vCPUs (AMD EPYC), summing to 2.1 min.", "r²SCAN single point with band energies, 2 runs: 4 s (2 atoms, 5×5×5 k-mesh, bands at 1 k-point) and 21 s (14 atoms, 25 k-points, bands at 23 k-points, cell with vacuum) on 4 vCPUs (AMD EPYC).", "r²SCAN single point with band energies, 4 runs (cell with vacuum): from 19 s (20 atoms, 20 k-points, bands at 26 k-points) to 76 s (64 atoms, 8 k-points, bands at 14 k-points) on 16 vCPUs (AMD EPYC), summing to 2.5 min.", "HSE06 single point with band energies (2 atoms, 5×5×5 k-mesh, bands at 1 k-point): 6 s on 16 vCPUs (AMD EPYC).", "HSE06 single point, 5 runs (cell with vacuum): from 9 s (10 atoms, 9 k-points) to 40 s (48 atoms, 2 k-points) on 16 vCPUs (AMD EPYC), summing to 1.8 min.", "Together these used 3.4 vCPU-hours.", "These runs were for 5 cuts of its faces together."]}}